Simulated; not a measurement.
{"formula": "Ti2CoAs", "space_group": "P2_1/m", "property": "orbital make-up of the electronic states", "method": {"name": "r²SCAN, with Löwdin's projections of the states", "program": "our DFT code", "known_error": "In our tests on 61 crystals, our DFT code and VASP agreed within 0.05 eV on a centre and 1 point on a share nine times in ten, but another choice of orbitals often changes a share by 10 to 60% of itself, and typically moves a centre by 0.1 eV, or by 0.3 for an early metal's d and 0.7 for a metal's p."}, "notes": ["Our DFT code projects the states on free atoms' orbitals, made orthogonal by Löwdin's method, and our own script averages over energy, so counts and shares are approximate.", "A shell's centre is the mean energy of the middle 80% of its filled states, over all its element's atoms, and its marks are the means around their 10% and 90% points. Its count includes its share of the bonds, so a formally empty shell has one too.", "Energies are from the Fermi level, and states are counted down to −12 eV, or −17 for Ti 3d, As 4s and As 4p. A shell may have gaps between its marks, so its centre is a mean and needn't be a level. Weight in a distant band can pull a mark far out, and the centre too.", "Densities of states are of both spins, and are converged to about 5%, except beside narrow peaks and in dips. Those at the Fermi level are averaged over about 0.1 eV, so beside a steep edge they take in its tail.", "The rest of the states lies in shells that aren't named, such as most elements' outer s, or in no orbital, as between the atoms. Most metals' empty p shells aren't projected on, so their neighbours' counts and shares take in part of that weight.", "The remaining notes are on the crystal's structure and ground state.", "r²SCAN puts the magnetic metals Cr, Fe and Co too low in energy beside many of their compounds, so one that has been made can seem unstable, most of all where that element is among its competing phases."], "caution": "The crystal's structure or ground state is in some doubt; see the notes after the results.", "values": {"filled_shells": {"Ti 3d": {"electrons_per_atom": 2.9, "centre_eV": -1.92, "lower_mark_eV": -4.8, "upper_mark_eV": -0.3}, "Co 3d": {"electrons_per_atom": 7.9, "centre_eV": -2.07, "lower_mark_eV": -3.5, "upper_mark_eV": -0.9}, "As 4s": {"electrons_per_atom": 1.6, "centre_eV": -12.22, "lower_mark_eV": -12.8, "upper_mark_eV": -8.3}, "As 4p": {"electrons_per_atom": 4.0, "centre_eV": -4.34, "lower_mark_eV": -6.1, "upper_mark_eV": -1.4}}, "states_at_the_fermi_level_per_eV_per_atom": 0.64, "mean_states_per_eV_per_atom_in_ranges_from_the_fermi_level": {"−1.5 to 0 eV": 0.87, "−0.3 to 0 eV": 0.73, "0 to 0.3 eV": 0.63, "0 to 1.5 eV": 0.81}, "shares_at_the_fermi_level_percent": {"Ti 3d": 63, "Co 3d": 23, "As 4p": 5, "the rest": 9}, "states_at_the_fermi_level_per_eV_per_atom_of_its_element": {"Ti 3d": 0.81, "Co 3d": 0.59, "As 4s": 0.008, "As 4p": 0.12}}, "structure": {"cell": {"a": 5.013, "b": 3.542, "c": 7.044, "beta": 109.05}, "sites": [["Ti", "2e", 0.1866, 0.25, 0.4112], ["Ti", "2e", 0.7445, 0.25, 0.9414], ["Co", "2e", 0.1206, 0.25, 0.7923], ["As", "2e", 0.6216, 0.25, 0.2905]], "relaxed_in": "r²SCAN", "starting_structure": "a calculated one from the Alexandria database"}, "ground_state": {"method": "r²SCAN", "program": "our DFT code", "energy_above_hull_meV_per_atom": 113, "magnetic_order": "antiferromagnetic", "kind_of_order_is_decided_in_this_method": false}, "notes_on_the_results": {"notes": ["Within 1.5 eV of the Fermi level the density of states, per eV and atom and averaged over about 0.1 eV, is highest (1.25) at the lower end of that range. Within 1.5 eV of the Fermi level it is lowest (0.57) at +0.40 eV.", "The remaining notes are on the crystal's structure and ground state.", "The magnetic order is undecided, since the lowest states are too close to rank with confidence. DFT often gives a metal weak moments that the real one lacks, so this one's may not be real."]}, "run_times": {"this_property": ["Our DFT code, r²SCAN single point with density of states (16 atoms, 6×6×6 k-mesh, 1,440-point k-mesh for the density of states, spin-polarised): 6.0 min on 16 vCPUs (AMD EPYC)."]}}